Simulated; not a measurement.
{"formula": "La2RhPt3Sn4", "space_group": "P-4m2", "property": "relaxed structure and formation energy", "method": {"name": "r²SCAN", "program": "our DFT code", "known_error": "On alloys and other crystals with few anions or none in our tests, it missed measured formation enthalpies by 0.05 eV per atom and volumes by 1.5% on average. Its competing phases and elements may have used any of our builds. Put on one zero, their energies agreed within 0.13 meV per atom in nine of ten, but about one magnetic run in fifty ended in another state."}, "notes": ["A learned potential took the relaxation's first steps, and DFT finished it. No distortion of lower symmetry was looked for, except any that an order of spins or orbitals brings, so the crystal may be unstable against one.", "The values with spin–orbit coupling rest on a further run, with no atom moved. All the others leave it out. In our tests on six compounds, our DFT code and VASP differed by 0.01 eV per atom on average in the coupling's effect on the formation energy.", "The hull is built from a list of measured and predicted phases of these elements, in the same method. Most of those were relaxed by a learned potential and then loosely by DFT, which in a few left the potential's cell as it was.", "In our tests the cohesive energies of 22 transition metals missed by 0.4 eV per atom on average, and a compound carries its elements' errors in proportion.", "The states at the Fermi level are averaged over about 0.1 eV.", "A label such as Pt1 counts that element's sites, in the structure's order.", "The formation energy is relative to double hcp La, fcc Rh, fcc Pt and grey Sn.", "Our list of phases has no other structure of this formula, so none was compared.", "r²SCAN puts grey tin, the reference for Sn, about 0.1 eV per atom too far below white tin, the metal (against the real difference in Mehl et al., arXiv:2010.07168). So a metal's formation energy can be about 0.1 eV too high for each Sn atom, as our fit to measured intermetallics also finds, with a wide scatter. That changes its energy above the hull only where elemental Sn is a competing phase."], "values": {"formation_energy_eV_per_atom": -0.94, "energy_above_hull_meV_per_atom": 16, "cohesive_energy_eV_per_atom": 5.28, "band_gap_eV": 0.0, "states_at_fermi_level_per_eV_per_atom": 0.56, "unenhanced_sommerfeld_coefficient_mJ_per_K2_per_mol_of_atoms": 1.32, "density_g_per_cm3": 10.63, "volume_Å3_per_atom": 22.51, "magnetic_order": "none", "formation_energy_with_spin_orbit_eV_per_atom": -0.924, "band_gap_with_spin_orbit_eV": 0.0, "states_at_fermi_level_with_spin_orbit_per_eV_per_atom": 0.55, "dimensions_of_bonding": 3, "is_polar": false, "nearest_neighbours_Å": {"Pt–Sn": 2.62, "Rh–Sn": 2.65, "La–Rh": 3.49}, "neighbours": {"La": "2 Rh at 3.49 Å, 6 Pt (2 at 3.49 and 4 at 3.50 Å) and 8 Sn (4 at 3.49 and 4 at 3.56 Å) [1 more Sn at 3.96 Å]", "Rh": "4 Sn at 2.65 Å, 4 Pt at 3.24 Å and 4 La at 3.49 Å", "Pt1": "4 Sn at 2.65 Å, 4 Rh at 3.24 Å and 4 La at 3.49 Å", "Pt2": "5 Sn (1 at 2.62 and 4 at 2.68 Å) and 4 La at 3.50 Å", "Sn1 and Sn2": "4 Pt at 2.68 Å, 4 Sn at 3.24 Å and 4 La at 3.56 Å [distorted cuboctahedron]", "Sn3": "3 Pt (1 at 2.62 and 2 at 2.65 Å), 2 Rh at 2.65 Å and 4 La at 3.49 Å [1 more La at 3.96 Å]"}, "lowest_mixture_of_other_formulas": [{"formula": "LaPt2Sn2", "space_group": "P2_1/c", "share_of_atoms": 0.5, "formation_energy_eV_per_atom": -0.991, "structure_is_by_analogy": true}, {"formula": "LaRhPtSn2", "space_group": "P4/nmm", "share_of_atoms": 0.5, "formation_energy_eV_per_atom": -0.92, "structure_is_from": "OQMD"}], "energy_above_that_mixture_meV_per_atom": 16}, "structure": {"cell": {"a": 4.584, "c": 10.709}, "sites": [["La", "2g", 0, 0.5, 0.2454], ["Rh", "1a", 0, 0, 0], ["Pt", "1b", 0.5, 0.5, 0], ["Pt", "2g", 0, 0.5, 0.6304], ["Sn", "1c", 0.5, 0.5, 0.5], ["Sn", "1d", 0, 0, 0.5], ["Sn", "2g", 0, 0.5, 0.8755]], "relaxed_in": "r²SCAN", "before_relaxation": {"source": "a calculated one from the Alexandria database", "space_group": "P-4m2", "cell": {"a": 4.604, "c": 10.796}, "sites": [["La", "2g", 0, 0.5, 0.2441], ["Rh", "1a", 0, 0, 0], ["Pt", "1b", 0.5, 0.5, 0], ["Pt", "2g", 0, 0.5, 0.632], ["Sn", "1c", 0.5, 0.5, 0.5], ["Sn", "1d", 0, 0, 0.5], ["Sn", "2g", 0, 0.5, 0.8748]]}}, "notes_on_the_results": {"notes": ["No lower state came from starting with parallel or opposed spins. The first, coarse run had moments, which died in the relaxation."]}, "run_times": {"relaxation_and_ground_state": ["The learned potential PET-MAD, first guess at the structure, which DFT may not use (10 atoms): 17 s on 4 vCPUs (AMD EPYC).", "Our DFT code, r²SCAN single point, 8 runs: from 14 s (10 atoms, 144 k-points, light settings) to 1.8 min (20 atoms, 72 k-points, spin-polarised, light settings) on 4 vCPUs (AMD EPYC), summing to 5.7 min.", "Our DFT code, r²SCAN single point (20 atoms, 72 k-points, spin-polarised, light settings): 27 s on 16 vCPUs (AMD EPYC).", "Our DFT code, r²SCAN relaxation, 2 runs (10 atoms, 192 k-points, spin-polarised, 6 steps): 26 to 27 s each on 16 vCPUs (AMD EPYC).", "Our DFT code, r²SCAN single point with band energies (10 atoms, 196 k-points, bands at 121 k-points): 16 s on 16 vCPUs (AMD EPYC).", "Our DFT code, r²SCAN single point with density of states (10 atoms, 147 k-points, 1,176-point k-mesh for the density of states): 16 s on 16 vCPUs (AMD EPYC).", "Our DFT code, r²SCAN+SOC single point with density of states (10 atoms, 147 k-points, 1,176-point k-mesh for the density of states): 49 s on 16 vCPUs (AMD EPYC).", "Together these used 67 vCPU-minutes."]}}